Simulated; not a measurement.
{"formula": "CaMg30CrO32", "space_group": "P4/mmm", "property": "electric field gradients and quadrupole couplings", "method": {"name": "r²SCAN+U (U = 1 eV on Cr)", "program": "dft", "known_error": "In our tests on 74 crystals, none a known magnet or with a U, 83 quadrupole couplings lay typically 10% from the measured ones, but small ones can be far off, and in four salts with nearly degenerate d orbitals Fe's Mössbauer splittings were mostly 1.6 to 3 times too large."}, "notes": ["The gradients are for atoms at rest. Vzz is the tensor's principal value of largest size. A coupling is the size of eQVzz/h, for the isotope's tabulated quadrupole moment Q (Stone, IAEA, INDC(NDS)-0833, 2021). A site's number counts its element's sites in the structure's order.", "The gradients are those of the magnetic state, whose order, uneven filling of the orbitals or slight distortion can give a site a gradient or an asymmetry that the structure's symmetry forbids. Where it makes a site's atoms differ, the largest is given. An NQR line leaves out the hyperfine field of that order, which would split it.", "The remaining notes are on the crystal's structure and ground state.", "In our tests on oxides, the gap in r²SCAN with a U missed measured ones by 0.5 eV on average, and was about as often too wide as too narrow.", "r²SCAN+U can choose the wrong magnetic order, or give one to a crystal that really has none."], "caution": "Some of these results are doubtful; see the notes after them.", "values": {"sites": {"Ca": {"Vzz_1e21_V_per_m2": 0.42, "asymmetry": 0.0, "isotope": "43Ca", "quadrupole_coupling_size_MHz": 0.41, "highest_NQR_line_MHz": 0.088}, "Mg1": {"Vzz_1e21_V_per_m2": -1.46, "asymmetry": 0.0, "Vzz_axis": "along c (towards a neighbouring O)", "isotope": "25Mg", "quadrupole_coupling_size_MHz": 7.03, "highest_NQR_line_MHz": 2.11}, "Mg2": {"Vzz_1e21_V_per_m2": -2.05, "asymmetry": 0.0, "Vzz_axis": "along c (towards a neighbouring O)", "isotope": "25Mg", "quadrupole_coupling_size_MHz": 9.87, "highest_NQR_line_MHz": 2.96}, "Mg3": {"Vzz_1e21_V_per_m2": 0.31, "asymmetry": 0.59, "Vzz_axis": "along c (towards a neighbouring O)", "isotope": "25Mg", "quadrupole_coupling_size_MHz": 1.49, "highest_NQR_line_MHz": 0.421}, "Mg4": {"Vzz_1e21_V_per_m2": -2.09, "asymmetry": 0.08, "Vzz_axis": "at right angles to c (towards a neighbouring O)", "isotope": "25Mg", "quadrupole_coupling_size_MHz": 10.0, "highest_NQR_line_MHz": 3.01}, "Mg5": {"Vzz_1e21_V_per_m2": -0.25, "asymmetry": 0.05, "Vzz_axis": "at right angles to c", "isotope": "25Mg", "quadrupole_coupling_size_MHz": 1.22, "highest_NQR_line_MHz": 0.367}, "Mg6": {"Vzz_1e21_V_per_m2": 0.33, "asymmetry": 0.37, "Vzz_axis": "along c (towards a neighbouring O)", "isotope": "25Mg", "quadrupole_coupling_size_MHz": 1.58, "highest_NQR_line_MHz": 0.462}, "Mg7": {"Vzz_1e21_V_per_m2": 0.31, "asymmetry": 0.42, "Vzz_axis": "at 68° to its shortest bond (to O)", "isotope": "25Mg", "quadrupole_coupling_size_MHz": 1.47, "highest_NQR_line_MHz": 0.428}, "Mg8": {"Vzz_1e21_V_per_m2": 0.28, "asymmetry": 0.3, "Vzz_axis": "towards a neighbouring O", "isotope": "25Mg", "quadrupole_coupling_size_MHz": 1.35, "highest_NQR_line_MHz": 0.399}, "Cr": {"Vzz_1e21_V_per_m2": -9.51, "asymmetry": 0.0, "isotope": "53Cr", "quadrupole_coupling_size_MHz": 34.5, "highest_NQR_line_MHz": 17.2}, "O1": {"Vzz_1e21_V_per_m2": -2.41, "asymmetry": 0.0, "isotope": "17O", "quadrupole_coupling_size_MHz": 1.49, "highest_NQR_line_MHz": 0.447}, "O2": {"Vzz_1e21_V_per_m2": -0.75, "asymmetry": 0.0, "isotope": "17O", "quadrupole_coupling_size_MHz": 0.463, "highest_NQR_line_MHz": 0.139}, "O3": {"Vzz_1e21_V_per_m2": 0.34, "asymmetry": 0.3, "isotope": "17O", "quadrupole_coupling_size_MHz": 0.211, "highest_NQR_line_MHz": 0.062}, "O4": {"Vzz_1e21_V_per_m2": -2.63, "asymmetry": 0.02, "isotope": "17O", "quadrupole_coupling_size_MHz": 1.63, "highest_NQR_line_MHz": 0.489}, "O5": {"Vzz_1e21_V_per_m2": -0.36, "asymmetry": 0.73, "isotope": "17O", "quadrupole_coupling_size_MHz": 0.224, "highest_NQR_line_MHz": 0.062}, "O6": {"Vzz_1e21_V_per_m2": 1.5, "asymmetry": 0.57, "isotope": "17O", "quadrupole_coupling_size_MHz": 0.931, "highest_NQR_line_MHz": 0.264}, "O7": {"Vzz_1e21_V_per_m2": -0.43, "asymmetry": 0.88, "isotope": "17O", "quadrupole_coupling_size_MHz": 0.267, "highest_NQR_line_MHz": 0.072}, "O8": {"Vzz_1e21_V_per_m2": 0.16, "asymmetry": 0.91, "isotope": "17O", "quadrupole_coupling_size_MHz": 0.099, "highest_NQR_line_MHz": 0.027}}}, "structure": {"cell": {"a": 8.445, "c": 8.523}, "sites": [["Ca", "1a", 0, 0, 0], ["Mg", "1b", 0, 0, 0.5], ["Mg", "1d", 0.5, 0.5, 0.5], ["Mg", "2e", 0, 0.5, 0.5], ["Mg", "2f", 0, 0.5, 0], ["Mg", "4j", 0.2525, 0.2525, 0], ["Mg", "4k", 0.2502, 0.2502, 0.5], ["Mg", "8s", 0.2532, 0, 0.2533], ["Mg", "8t", 0.2512, 0.5, 0.2526], ["Cr", "1c", 0.5, 0.5, 0], ["O", "2g", 0, 0, 0.2622], ["O", "2h", 0.5, 0.5, 0.2661], ["O", "4i", 0, 0.5, 0.2515], ["O", "4l", 0.2628, 0, 0], ["O", "4m", 0.2516, 0, 0.5], ["O", "4n", 0.2521, 0.5, 0], ["O", "4o", 0.2476, 0.5, 0.5], ["O", "8r", 0.25, 0.25, 0.2495]], "relaxed_in": "r²SCAN+U (U = 1 eV on Cr)", "starting_structure": "a calculated one from the Materials Project"}, "ground_state": {"method": "r²SCAN+U", "program": "dft", "energy_above_hull_meV_per_atom": 35, "magnetic_order": "ferromagnetic", "kind_of_order_is_decided_in_this_method": false}, "notes_on_the_results": {"notes": ["Where the asymmetry is near 1, Vzz's sign and axis say little.", "The remaining notes are on the crystal's structure and ground state.", "The lowest calculated mixture of competing phases rests on the fitted energy of Cr, with which that metal's compounds are usually off by 0.1 eV for each of its atoms, and seldom by over 0.3. Alloys and other metal-rich compounds of Cr are left out in r²SCAN+U, and one of them might lower the mixture.", "The magnetic order is undecided, since the lowest states are too close to rank with confidence. The spins lie 8.4 Å or more apart and hardly couple, so they would be paramagnetic at all but the lowest temperatures.", "The electrons with a U may settle in several states, and this is the lowest that a search found in this cell."]}, "run_times": {"this_property": ["r²SCAN+U single point with electric field gradients (64 atoms, 128 k-points, spin-polarised): 2.7 min on 16 vCPUs (Intel Xeon)."]}}